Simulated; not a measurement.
{"material": "P6/mmm La₁₀Si₈O₃(10-10) on P2₁/c MoO₂(10-1)", "family": "joints between two conductors", "design": {"substrate": "MoO2", "film": "La10Si8O3", "fit": 1}, "method": "One abrupt interface between two stoichiometric slabs in vacuum, at 0 K, with the film strained to the substrate. Indices are on the axes of each space group's standard setting. Each crystal was relaxed beforehand in r²SCAN+rVV10 in VASP. The learned potential PET-MAD ranked its faces and endings, and with D3 chose the arrangement, and but for magnetic metals and some other magnets set the film's thinning and inner displacements and each slab's far face, which DFT holds as they are. r²SCAN+rVV10 in our DFT code (PAW, 480 eV, dipole correction) relaxed up to 6 Å on each side of the interface, and the same atoms of each slab alone, for up to three pairs of endings. The values are those of the pair with the highest work of separation less the cost of its two cuts, which is the potential's less what the bare slabs gain in DFT.", "check_against_measurements": {"summary": "The works were compared with published values for 30 pairs. The 6 pairs of solid elements, whose values rest on estimated surface energies, were 0.27 J/m² off (root mean square), but the 24 of a metal on a carbide, nitride or boride, mostly measured as liquid drops and then raised by 28% (the median by which the solid metals' calculated surface energies exceed their liquids' measured surface tensions), were 1.3 J/m² too high on average, and their differences hardly beat predicting none (1.15 against 1.26 J/m²). The work functions of 41 faces, nearly all of elements, were 0.31 eV off, and 0.11 eV too low on average. Works between other compounds, and the distance, are unchecked. About a fifth of the library was added after this comparison: most of its magnets, ordered alloys and semimetals, every crystal of over 24 atoms, and those with Pr, Nd or a noble gas.", "properties": {"work of separation": {"bar": "missed, with an error in a change of 1.18 J/m², against a bar of 0.45 and 1.44 for predicting no change", "least_change_taken_as_resolved": "1.45 J/m²"}, "contact potential": {"bar": "missed, with an error in a change of 0.41 eV, against a bar of 0.30 and 0.82 for predicting no change", "least_change_taken_as_resolved": "0.45 eV"}}}, "warnings": ["MoO₂ is taken to have no magnetic order, and so has no spin here, whether or not r²SCAN would give it a moment.", "Nothing tests how far the two crystals would react in time, or whether this interface could be grown. Other faces, endings or oxygen contents can give very different values."], "caution": "Some of these results are doubtful; see the notes after them.", "substrate": {"formula": "MoO2", "space_group": "P2_1/c", "lattice_lengths_A": [5.534, 4.865, 5.636], "face": "(10-1)", "cells_in_the_ending": 1, "outer_planes_before_relaxing": "O₂, Mo₂ at 1.1 Å, O₂ at 2.2 Å, O₂ at 2.5 Å (the cut goes through a plane of O₃, and leaves it partly filled, with O₂)", "on_the_relaxed_bare_face": "each element's outermost atom lies at a depth of 0.0 Å for O and 1.2 Å for Mo", "bare_work_function_eV": 4.81}, "film": {"formula": "La10Si8O3", "space_group": "P6/mmm", "lattice_lengths_A": [10.943, 10.943, 4.663], "face": "(10-10)", "cells_in_the_ending": 1, "outer_planes_before_relaxing": "La₂Si₂, Si at 1.2 Å, La at 2.0 Å, La₂O₂ at 2.7 Å", "on_the_relaxed_bare_face": "each element's outermost atom lies at a depth of 0.0 Å for La, 0.0 Å for Si and 2.4 Å for O", "note": "The lattice lengths are the unstrained crystal's, and the bare levels the strained film's.", "bare_work_function_eV": 2.96}, "fit": "1 cell of La₁₀Si₈O₃(10-10) on 2 of MoO₂(10-1), with [0001] along [010], in 54.2 Å² and 102 atoms; the film is strained by +4.3% and +1.8% in the plane and −2.2% along its normal", "values": {"work_of_separation_J_per_m2": 2.45, "shortest_distance_across_A": 1.75, "contact_potential_eV": -1.85}, "standard_errors": {}, "definitions": {"work_of_separation_J_per_m2": "The energy to part the interface into two relaxed slabs, with the film still strained.", "shortest_distance_across_A": "The shortest distance between an atom of the substrate and one of the film.", "contact_potential_eV": "The film's work function less the substrate's, on the bare faces that join."}, "search": ["the learned potential PET-MAD, with D3's dispersion, relaxed 32 placings of 3 pairs of endings, and has a work of separation of 2.21 J/m² for this one", "MoO₂ ends, before relaxing and in one cell of its face, in O₂, Mo₂ at 1.1 Å, O₂ at 2.2 Å, O₂ at 2.5 Å (the cut goes through a plane of O₃, and leaves it partly filled, with O₂)", "La₁₀Si₈O₃ ends, before relaxing and in one cell of its face, in La₂Si₂, Si at 1.2 Å, La at 2.0 Å, La₂O₂ at 2.7 Å"], "other_endings": ["in the same DFT with La₁₀Si₈O₃ ending in LaO, La at 0.8 Å, Si at 1.6 Å, La₂Si₂ at 2.7 Å (the cut goes through a plane of La₂O₂, and leaves it partly filled, with LaO), which ranks 0.43 J/m² behind: contact potential −2.45 eV and work of separation 2.01 J/m², with a bare work function of 2.36 eV for La₁₀Si₈O₃ and La–O nearest across (its joined cell's furthest atom, of La, moved 1.24 Å; less sure, for a rearranged joined cell and a rearranged bare slab)", "in the same DFT with La₁₀Si₈O₃ ending in La₂Si₂O, La₂Si₂ at 2.0 Å, which ranks 0.72 J/m² behind: contact potential −1.64 eV and work of separation 1.74 J/m², with a bare work function of 3.17 eV for La₁₀Si₈O₃ and Si–O nearest across (its joined cell's furthest atom, of La, moved 1.10 Å; less sure, for a rearranged bare slab and the start of a reaction or of mixing)"], "bonding": "shortest distance across 1.75 Å (Si–O, the film's atom first); contacts within 1.17 times their covalent radii and 0.7 Å of both atoms' shortest: Si–O 3.7 per nm² at 1.75–1.80 Å, La–O 12.9 per nm² at 2.25–2.92 Å", "structure": {"cell_A": [[4.865, 0.0, 0.0], [0.0, 11.137, 0.0], [0.0, 0.0, 43.2]], "symbols": "O O Mo Mo O O O O Mo Mo O O O O Mo Mo O O O O Mo Mo O O O O Mo Mo O O O O Mo Mo O O O O Mo Mo O O O O Mo Mo O O O O Mo Mo O O O O Mo Mo O O La La Si Si O La La Si Si Si La La La O O La Si Si Si La La La La Si Si O La La Si Si Si La La La O O La Si Si Si La La", "substrate_atoms": 60, "positions_from_the_learned_potential_A": [[2.5, 3.88, 6.62], [3.0, 1.2, 6.92], [2.45, 5.24, 7.94], [2.5, 2.65, 8.09], [1.34, 1.17, 8.81], [1.3, 3.98, 8.98], [3.79, 5.32, 9.24], [3.87, 2.63, 9.36], [0.01, 1.04, 10.35], [4.82, 4.14, 10.47], [0.97, 2.56, 11.33], [1.08, 5.42, 11.49], [3.49, 1.2, 11.66], [3.4, 4.05, 11.82], [2.39, 2.47, 12.73], [2.47, 0.0, 12.89], [1.44, 4.0, 13.74], [1.34, 1.28, 13.92], [3.76, 2.61, 14.13], [3.86, 5.51, 14.3], [0.04, 3.89, 15.12], [4.81, 1.41, 15.31], [1.1, 5.42, 16.06], [1.09, 2.72, 16.32], [3.57, 4.08, 16.6], [3.45, 1.37, 16.81], [2.37, 5.34, 17.46], [2.36, 2.9, 17.71], [1.2, 1.35, 18.66], [0.95, 4.42, 18.57], [2.5, 9.45, 6.62], [3.0, 6.76, 6.92], [2.45, 10.81, 7.94], [2.5, 8.21, 8.09], [1.34, 6.73, 8.81], [1.3, 9.55, 8.98], [3.79, 10.89, 9.24], [3.87, 8.2, 9.36], [0.01, 6.61, 10.35], [4.82, 9.7, 10.47], [0.97, 8.13, 11.33], [1.08, 10.99, 11.49], [3.49, 6.77, 11.66], [3.4, 9.62, 11.82], [2.39, 8.04, 12.73], [2.47, 5.57, 12.89], [1.45, 9.57, 13.76], [1.32, 6.86, 13.88], [3.75, 8.18, 14.17], [3.88, 11.05, 14.28], [0.07, 9.49, 15.15], [0.01, 7.01, 15.26], [0.97, 10.99, 16.24], [1.15, 8.29, 16.33], [3.58, 9.68, 16.59], [3.88, 6.8, 17.06], [2.37, 10.91, 17.61], [2.55, 8.39, 17.63], [2.29, 6.69, 18.92], [0.95, 8.66, 20.66], [4.75, 10.42, 36.42], [2.33, 4.86, 36.57], [2.32, 8.06, 36.58], [2.32, 1.63, 36.57], [4.74, 4.85, 36.06], [4.75, 6.9, 34.68], [4.76, 2.81, 34.69], [2.32, 0.46, 34.57], [2.32, 9.23, 34.58], [2.32, 4.85, 33.46], [4.75, 10.42, 32.66], [2.32, 2.07, 31.95], [2.32, 7.63, 31.95], [4.75, 2.07, 31.94], [4.75, 7.63, 31.95], [4.75, 4.85, 31.22], [2.32, 10.42, 30.44], [2.32, 3.66, 29.34], [2.32, 6.04, 29.34], [4.75, 8.33, 29.27], [4.75, 1.38, 29.28], [4.75, 4.85, 27.31], [2.32, 10.42, 27.31], [2.32, 2.42, 27.31], [2.32, 7.28, 27.32], [4.75, 10.42, 27.31], [4.75, 1.38, 25.35], [4.76, 8.32, 25.36], [2.32, 6.04, 25.29], [2.32, 3.66, 25.29], [2.3, 10.33, 24.2], [4.77, 5.03, 23.45], [2.31, 7.69, 22.5], [2.35, 1.99, 22.72], [4.69, 7.62, 23.08], [4.77, 1.67, 22.69], [4.75, 10.43, 21.93], [2.39, 4.75, 21.6], [2.26, 9.44, 19.83], [2.37, 0.74, 19.92], [0.06, 2.9, 20.03], [4.86, 6.72, 19.46]], "relaxed_positions_A": [[2.5, 3.88, 6.62], [3.0, 1.2, 6.92], [2.45, 5.24, 7.94], [2.5, 2.65, 8.09], [1.34, 1.17, 8.81], [1.3, 3.98, 8.98], [3.79, 5.32, 9.24], [3.87, 2.63, 9.36], [0.01, 1.04, 10.35], [4.82, 4.14, 10.47], [0.97, 2.56, 11.33], [1.08, 5.42, 11.49], [3.49, 1.2, 11.66], [3.4, 4.05, 11.82], [2.39, 2.47, 12.73], [2.47, 0.0, 12.89], [1.44, 3.99, 13.73], [1.34, 1.28, 13.92], [3.77, 2.62, 14.11], [3.87, 5.51, 14.29], [0.04, 3.91, 15.1], [4.81, 1.43, 15.32], [1.07, 5.42, 16.05], [1.09, 2.72, 16.28], [3.55, 4.1, 16.56], [3.47, 1.44, 16.78], [2.33, 5.36, 17.45], [2.39, 2.98, 17.66], [1.3, 1.4, 18.64], [0.98, 4.35, 18.54], [2.5, 9.45, 6.62], [3.0, 6.76, 6.92], [2.45, 10.81, 7.94], [2.5, 8.21, 8.09], [1.34, 6.73, 8.81], [1.3, 9.55, 8.98], [3.79, 10.89, 9.24], [3.87, 8.2, 9.36], [0.01, 6.61, 10.35], [4.82, 9.7, 10.47], [0.97, 8.13, 11.33], [1.08, 10.99, 11.49], [3.49, 6.77, 11.66], [3.4, 9.62, 11.82], [2.39, 8.04, 12.73], [2.47, 5.57, 12.89], [1.46, 9.56, 13.77], [1.32, 6.87, 13.89], [3.76, 8.22, 14.17], [3.89, 11.05, 14.28], [0.08, 9.51, 15.17], [-0.01, 7.04, 15.28], [1.01, 11.02, 16.23], [1.17, 8.26, 16.35], [3.67, 9.77, 16.67], [3.78, 6.86, 17.03], [2.4, 10.97, 17.64], [2.54, 8.57, 17.66], [1.92, 6.84, 18.69], [0.92, 8.72, 20.72], [4.7, 10.47, 36.5], [2.28, 4.9, 36.65], [2.27, 8.11, 36.66], [2.27, 1.68, 36.65], [4.69, 4.9, 36.14], [4.7, 6.94, 34.76], [4.71, 2.86, 34.77], [2.27, 0.51, 34.65], [2.27, 9.27, 34.66], [2.27, 4.9, 33.54], [4.7, 10.47, 32.74], [2.27, 2.12, 32.03], [2.27, 7.68, 32.03], [4.7, 2.11, 32.02], [4.7, 7.68, 32.03], [4.7, 4.9, 31.3], [2.27, 10.47, 30.52], [2.27, 3.71, 29.42], [2.27, 6.09, 29.42], [4.7, 8.37, 29.35], [4.7, 1.42, 29.36], [4.7, 4.9, 27.4], [2.27, 10.47, 27.39], [2.27, 2.47, 27.39], [2.27, 7.33, 27.4], [4.7, 10.47, 27.39], [4.7, 1.43, 25.43], [4.71, 8.37, 25.44], [2.27, 6.09, 25.37], [2.27, 3.71, 25.37], [2.28, 10.41, 24.3], [4.73, 5.09, 23.5], [2.24, 7.76, 22.6], [2.29, 2.08, 22.75], [4.66, 7.6, 23.15], [4.73, 1.77, 22.89], [4.71, 10.54, 21.92], [2.39, 4.88, 21.49], [2.23, 9.53, 19.89], [2.27, 0.77, 20.02], [0.03, 2.96, 20.04], [4.68, 6.84, 19.52]], "largest_force_eV_per_A": 0.065}, "notes_on_the_results": {"warnings": ["The joined cell has rearranged, moving an atom of O in MoO₂ by 2.2 Å, and another search could end elsewhere.", "The crystals have begun to react or mix, and the values include that. These atoms have lost at least half of their shortest bonds to their own crystal, and are bonded to the other: 1 O of MoO₂ (from Mo to Si) and 1 La of La₁₀Si₈O₃ (from O to O).", "Alone, the slab of MoO₂ has rearranged, moving an atom of O by 1.2 Å. Its bare levels are that slab's, and the work is measured against it."]}, "run_times": ["structure search with the learned potential PET-MAD and D3 (102 atoms): 322 s on 16 vCPUs (AMD EPYC).", "r²SCAN+rVV10 relaxation of a slab in our DFT code, 6 runs (42 to 102 atoms): 48 to 488 s each on 16 vCPUs (AMD EPYC).", "r²SCAN+rVV10 single point of a slab in our DFT code, 6 runs (42 to 102 atoms): 50 to 381 s each on 16 vCPUs (AMD EPYC, Intel Xeon).", "r²SCAN+rVV10 relaxation of a slab in our DFT code (42 atoms): 273 s on 16 vCPUs (AMD EPYC).", "r²SCAN+rVV10 single point of a slab in our DFT code (42 atoms): 188 s on 16 vCPUs (AMD EPYC)."]}